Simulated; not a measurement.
{"material": "amorphous SiO₂/largely crystalline HfO₂ with an oxide layer of 75% Ba and 25% Ta", "family": "dipole layers between amorphous silica and largely crystalline hafnia", "design": {"dopant": "Ta", "codopant": "Ba", "share": 75}, "added_cations_1e14_per_cm2": {"Ba": 5.44, "Ta": 1.81}, "method": "Learned potentials made this structure. NEP89 quenched the two films, and PET-MAD relaxed them, and then, with every mass set to 25 u, melted the middle of the stack at 5000 K, held it at 3200 K for 4.5 ps, cooled it to 1400 K in 9 ps and then to 100 K, and relaxed it. r²SCAN at 500 eV (PAW, Γ point, dipole correction) then relaxed it for up to 12 steps, towards 0.12 eV/Å. Atoms tagged 0 stayed where the potentials put them, and those tagged 2 moved as one body. The undoped stacks' and crystalline oxides' values were calculated beforehand in the DFT code, with the same PAW files. A threshold shift is the vacuum step of a blank, which is the same stack with a layer of HfO₂, less this stack's.", "check_against_measurements": "This method missed its check: for six elements, differences between mean shifts were 0.32 V off, where 0.25 was allowed and predicting no change gives 0.44. That supports a large change's direction, and not its size. The other quantities are unchecked. No measured shift was compared for Ba.", "limits": "There is no silicon channel, gate metal or fixed charge, and the layer was put at the interface by hand. The potentials have no explicit long-range electrostatics. PET-MAD's energies favour large dipoles more than r²SCAN's do, so it probably exaggerates differences between layers. The slab's free faces can set its gap. The melt's height is fixed by an assumed volume for each oxide, which the added thickness mostly repeats.", "note": "This is one small glass. Its step scatters from glass to glass by 0.6 to 1.2 V, depending on the layer, so only the mean of many is a prediction. A state's shares are as the DFT code divides it among the atoms, and another division would give other shares.", "zero_of_the_shifts": "The blank only adds HfO₂ to HfO₂, which should shift nothing, yet its vacuum step lies 0.26 ± 0.05 V from that of the stack with no layer, for an unknown cause. So the zero of these shifts is unsure by about that much, and those from the blank were mostly more negative than the measured ones.", "threshold_shift_of_all_cells_V": {"mean": -1.09, "standard_error": 0.079, "cells": 127, "mean_from_the_stack_with_no_layer": -0.825}, "r2SCAN": {"vacuum_step_hafnia_less_silica_eV": -0.846, "slab_gap_eV": 4.293, "highest_filled_state_shares": {"O": 0.93, "Si": 0.03, "Hf": 0.01, "Ba": 0.03, "Ta": 0.0}, "lowest_empty_state_shares": {"O": 0.4, "Si": 0.0, "Hf": 0.57, "Ba": 0.0, "Ta": 0.02}, "threshold_shift_V": -0.931, "largest_force_left_eV_per_angstrom": 0.677, "dopants": {"Ba": {"effective_coordination_number": 5.01, "oxygen_bond_angstrom": 2.688, "share_of_its_oxygens_on_Si": 0.52, "share_of_its_oxygens_on_Hf": 0.44}, "Ta": {"effective_coordination_number": 4.95, "oxygen_bond_angstrom": 1.923, "share_of_its_oxygens_on_Si": 0.2, "share_of_its_oxygens_on_Hf": 0.5}}, "Si_O_Si_bridges": 43, "oxygens_on_one_Si": 10, "O_O_bonds": 0}, "structure_from_the_learned_potentials": {"cell_angstrom": [10.5, 10.5, 30.0], "elements": "O O Si O Si Si Si O O O O Si O O O O O O O Si O Si O Si O Si Si O O Si O Si O O O O O Si O O Si O Si Si O O Si O O O O Si Si O O O Si O Si O O O O O O O O Si O Si Si O O O O O Hf O O Hf Hf Hf O O Hf O O O O O Hf O O Hf Hf Hf Hf O O O O O Hf O Hf O O O Hf O O O O O O O Hf Hf Hf Hf Hf O Hf Hf O O O O O O Hf O O Hf O O O Hf O O Hf O O O Ba O O O O O O Ba O Ba O O O Ta O Ba Ba Ba Ta", "tags": "1010111001001001011010101001001001000011101110100000010011100111011000101121211111112112222112121211112112212112222211111121211111112111122111111111111111111111111", "positions_angstrom": [[3.618, 1.249, 9.898], [4.858, 1.587, 7.572], [5.012, 6.829, 9.519], [4.294, 5.002, 6.651], [0.061, 2.35, 11.365], [3.104, 1.848, 11.364], [5.584, 5.165, 14.511], [9.667, 4.363, 6.055], [8.791, 8.791, 8.198], [1.482, 1.568, 11.119], [9.619, 6.216, 7.718], [8.195, 3.984, 6.676], [4.167, 5.891, 10.551], [8.882, 0.385, 5.104], [7.023, 5.058, 6.32], [9.971, 3.034, 10.048], [2.601, 3.229, 5.839], [3.745, 0.881, 12.419], [7.322, 2.935, 10.688], [2.325, 1.642, 5.94], [9.269, 8.398, 15.273], [7.65, 1.052, 5.95], [0.994, 10.225, 14.146], [9.894, 7.629, 8.455], [8.014, 7.365, 11.752], [5.708, 5.776, 6.907], [1.197, 8.036, 6.179], [10.316, 6.11, 12.31], [0.794, 8.129, 7.776], [0.125, 5.529, 6.625], [5.823, 7.961, 10.365], [8.999, 10.402, 8.204], [2.305, 1.253, 7.543], [5.804, 3.593, 14.95], [0.942, 1.291, 5.197], [7.701, 0.554, 7.502], [5.988, 5.991, 8.495], [3.509, 1.893, 8.45], [10.278, 9.349, 11.715], [6.813, 6.057, 15.002], [3.831, 4.964, 11.876], [0.524, 9.231, 5.326], [6.778, 8.434, 11.68], [1.503, 3.847, 15.514], [0.507, 3.523, 12.358], [8.339, 3.732, 8.272], [0.864, 5.004, 12.849], [3.242, 3.494, 8.459], [4.696, 9.592, 7.016], [5.389, 7.23, 6.246], [7.774, 2.646, 5.897], [4.857, 0.524, 6.314], [4.173, 8.086, 6.923], [8.634, 5.238, 10.414], [3.883, 7.493, 8.417], [3.593, 0.827, 5.331], [8.446, 3.686, 9.897], [1.686, 5.085, 16.588], [9.238, 6.507, 11.159], [1.544, 5.079, 7.285], [6.196, 0.616, 5.416], [9.449, 1.328, 11.998], [3.568, 3.403, 11.465], [10.133, 7.34, 10.018], [0.556, 6.672, 5.558], [9.405, 0.295, 9.691], [2.378, 5.489, 12.455], [10.387, 0.167, 5.684], [2.803, 8.039, 6.063], [2.924, 4.26, 7.054], [9.169, 10.364, 11.269], [10.269, 0.291, 7.294], [4.976, 2.881, 21.832], [8.59, 0.942, 22.104], [6.114, 4.54, 23.073], [7.856, 0.82, 18.334], [1.839, 6.287, 24.049], [5.059, 6.369, 21.618], [0.596, 1.048, 20.777], [1.564, 6.361, 20.278], [6.584, 6.003, 18.678], [1.467, 1.191, 17.39], [8.455, 0.64, 14.609], [8.492, 8.042, 22.057], [9.524, 1.038, 23.827], [5.423, 2.026, 17.794], [9.898, 9.739, 19.533], [6.113, 1.04, 23.08], [8.31, 2.788, 24.174], [3.169, 8.038, 24.011], [7.002, 6.293, 22.454], [4.222, 5.83, 15.191], [4.093, 4.214, 17.403], [1.84, 9.784, 24.053], [4.095, 8.077, 22.174], [7.003, 2.789, 22.455], [1.319, 2.908, 20.508], [8.308, 6.282, 24.17], [7.596, 6.261, 20.459], [0.477, 7.938, 20.901], [10.317, 0.211, 16.824], [3.075, 8.178, 20.328], [9.526, 4.538, 23.814], [4.865, 6.792, 17.987], [4.49, 2.282, 15.924], [3.165, 1.036, 24.0], [0.088, 2.78, 23.111], [7.807, 7.641, 18.275], [7.003, 9.79, 22.458], [8.499, 4.41, 21.994], [2.579, 6.324, 22.171], [8.308, 9.784, 24.18], [0.087, 6.286, 23.114], [0.087, 9.784, 23.122], [6.112, 8.04, 23.081], [0.8, 4.533, 24.887], [4.116, 4.648, 22.176], [4.17, 1.058, 22.189], [8.879, 8.072, 19.952], [9.089, 4.677, 19.977], [4.335, 3.228, 19.178], [2.057, 9.993, 18.625], [9.525, 8.038, 23.823], [3.52, 8.556, 18.306], [3.167, 4.54, 23.999], [5.2, 9.558, 18.174], [5.381, 0.833, 15.037], [2.57, 9.907, 22.16], [9.806, 2.83, 19.491], [2.184, 2.517, 18.763], [6.042, 0.534, 19.17], [5.064, 9.783, 21.621], [0.799, 1.038, 24.896], [8.935, 1.016, 20.046], [2.283, 6.667, 18.467], [10.034, 6.351, 19.282], [5.709, 4.507, 19.684], [1.838, 2.785, 24.047], [0.798, 8.033, 24.894], [7.407, 9.776, 20.418], [1.313, 9.688, 20.482], [7.152, 2.115, 20.494], [0.486, 4.687, 20.838], [2.51, 2.617, 22.154], [6.686, 8.684, 15.562], [0.568, 2.745, 16.247], [3.006, 0.876, 16.351], [0.652, 4.81, 14.446], [5.076, 5.094, 12.904], [3.13, 7.931, 16.438], [4.298, 1.29, 20.064], [3.437, 9.672, 14.311], [3.026, 4.425, 20.36], [9.743, 6.339, 16.553], [2.877, 3.244, 14.973], [8.074, 4.759, 18.138], [5.922, 8.679, 12.986], [3.388, 5.949, 16.878], [7.596, 9.885, 11.366], [8.14, 2.465, 16.515], [6.482, 1.632, 12.7], [1.776, 9.324, 10.422], [9.935, 10.116, 15.075]]}, "structure_after_r2SCAN": {"cell_angstrom": [10.5, 10.5, 30.0], "elements": "O O Si O Si Si Si O O O O Si O O O O O O O Si O Si O Si O Si Si O O Si O Si O O O O O Si O O Si O Si Si O O Si O O O O Si Si O O O Si O Si O O O O O O O O Si O Si Si O O O O O Hf O O Hf Hf Hf O O Hf O O O O O Hf O O Hf Hf Hf Hf O O O O O Hf O Hf O O O Hf O O O O O O O Hf Hf Hf Hf Hf O Hf Hf O O O O O O Hf O O Hf O O O Hf O O Hf O O O Ba O O O O O O Ba O Ba O O O Ta O Ba Ba Ba Ta", "tags": "1010111001001001011010101001001001000011101110100000010011100111011000101121211111112112222112121211112112212112222211111121211111112111122111111111111111111111111", "positions_angstrom": [[3.604, 1.274, 9.909], [4.858, 1.587, 7.572], [4.977, 6.822, 9.488], [4.294, 5.002, 6.651], [0.012, 2.391, 11.32], [3.062, 1.835, 11.358], [5.696, 5.295, 14.346], [9.667, 4.363, 6.055], [8.791, 8.791, 8.198], [1.431, 1.588, 11.188], [9.619, 6.216, 7.718], [8.195, 3.984, 6.676], [4.109, 5.864, 10.477], [8.882, 0.385, 5.104], [7.023, 5.058, 6.32], [9.966, 3.025, 9.966], [2.601, 3.229, 5.839], [3.714, 0.894, 12.435], [7.288, 3.04, 10.628], [2.325, 1.642, 5.94], [9.592, 8.21, 15.007], [7.65, 1.052, 5.95], [1.459, 9.734, 13.663], [9.894, 7.629, 8.455], [7.95, 7.418, 11.707], [5.708, 5.776, 6.907], [1.197, 8.036, 6.179], [10.316, 6.239, 12.319], [0.794, 8.129, 7.776], [0.125, 5.529, 6.625], [5.758, 7.954, 10.358], [8.999, 10.402, 8.204], [2.305, 1.253, 7.543], [5.941, 3.738, 14.811], [0.942, 1.291, 5.197], [7.701, 0.554, 7.502], [5.988, 5.991, 8.495], [3.509, 1.893, 8.45], [9.893, 9.442, 12.165], [6.971, 6.171, 14.686], [3.795, 4.965, 11.807], [0.524, 9.231, 5.326], [6.694, 8.469, 11.639], [1.649, 3.916, 15.439], [0.365, 3.615, 12.298], [8.339, 3.732, 8.272], [0.829, 5.06, 12.801], [3.242, 3.494, 8.459], [4.696, 9.592, 7.016], [5.389, 7.23, 6.246], [7.774, 2.646, 5.897], [4.857, 0.524, 6.314], [4.173, 8.086, 6.923], [8.701, 5.267, 10.423], [3.883, 7.493, 8.417], [3.593, 0.827, 5.331], [8.466, 3.735, 9.872], [1.861, 5.182, 16.476], [9.201, 6.577, 11.164], [1.544, 5.079, 7.285], [6.196, 0.616, 5.416], [9.336, 1.443, 11.938], [3.547, 3.393, 11.472], [10.094, 7.442, 10.056], [0.556, 6.672, 5.558], [9.39, 0.179, 9.749], [2.341, 5.516, 12.369], [10.387, 0.167, 5.684], [2.803, 8.039, 6.063], [2.924, 4.26, 7.054], [8.978, 10.443, 11.327], [10.269, 0.291, 7.294], [5.139, 2.94, 21.786], [8.75, 0.999, 22.02], [6.271, 4.609, 22.988], [8.077, 0.9, 18.216], [1.996, 6.355, 23.965], [5.218, 6.441, 21.541], [0.757, 1.092, 20.703], [1.709, 6.404, 20.217], [6.744, 6.029, 18.625], [1.631, 1.162, 17.225], [8.676, 0.335, 14.413], [8.648, 8.116, 21.962], [9.681, 1.106, 23.743], [5.614, 2.128, 17.705], [10.073, 9.8, 19.396], [6.269, 1.108, 22.996], [8.467, 2.856, 24.09], [3.326, 8.107, 23.927], [7.159, 6.361, 22.37], [4.404, 5.988, 15.119], [4.274, 4.282, 17.291], [1.996, 9.852, 23.969], [4.256, 8.148, 22.109], [7.16, 2.858, 22.371], [1.481, 2.956, 20.398], [8.465, 6.351, 24.086], [7.757, 6.331, 20.38], [0.632, 8.009, 20.817], [10.794, 0.037, 16.182], [3.239, 8.254, 20.254], [9.683, 4.607, 23.73], [5.045, 6.855, 17.914], [4.679, 2.463, 15.858], [3.322, 1.104, 23.916], [0.244, 2.849, 23.027], [7.98, 7.669, 18.181], [7.159, 9.858, 22.374], [8.653, 4.488, 21.913], [2.738, 6.391, 22.086], [8.465, 9.852, 24.096], [0.244, 6.354, 23.03], [0.243, 9.852, 23.038], [6.269, 8.108, 22.997], [0.956, 4.602, 24.803], [4.276, 4.709, 22.091], [4.331, 1.125, 22.113], [9.05, 8.131, 19.856], [9.247, 4.712, 19.91], [4.47, 3.29, 19.077], [2.233, 10.04, 18.512], [9.681, 8.107, 23.739], [3.728, 8.612, 18.271], [3.324, 4.608, 23.915], [5.373, 9.657, 18.062], [5.682, 1.049, 15.01], [2.723, 9.964, 22.075], [9.998, 2.888, 19.432], [2.343, 2.528, 18.653], [6.237, 0.631, 19.044], [5.224, 9.847, 21.558], [0.956, 1.107, 24.812], [9.117, 1.082, 19.971], [2.484, 6.688, 18.425], [10.204, 6.391, 19.216], [5.825, 4.575, 19.641], [1.995, 2.854, 23.963], [0.955, 8.101, 24.81], [7.57, 9.868, 20.321], [1.483, 9.748, 20.382], [7.357, 2.218, 20.404], [0.64, 4.737, 20.785], [2.663, 2.682, 22.068], [7.065, 8.68, 15.412], [0.734, 2.807, 16.198], [3.207, 1.035, 16.236], [0.696, 4.832, 14.401], [5.057, 5.156, 12.801], [3.271, 8.009, 16.416], [4.512, 1.362, 19.976], [3.836, 9.697, 14.402], [3.17, 4.464, 20.275], [9.876, 6.255, 16.535], [3.024, 3.366, 14.856], [8.206, 4.781, 18.083], [5.848, 8.669, 12.96], [3.554, 6.055, 16.802], [7.405, 9.966, 11.307], [8.324, 2.242, 16.165], [6.335, 1.839, 12.549], [1.612, 9.121, 11.243], [10.272, 9.828, 14.502]]}, "run_times": ["melt and quench of 2 cells with the learned potential PET-MAD, 64 runs (163 atoms): 2,052 to 5,131 s each on 4 vCPUs (AMD EPYC, Intel Xeon).", "r²SCAN relaxation, 128 runs (163 atoms): 124 to 1,197 s each on 16 vCPUs (AMD EPYC, Intel Xeon).", "HSE06 single point, 4 runs (163 atoms): 412 to 1,347 s each on 16 vCPUs (AMD EPYC, Intel Xeon)."]}